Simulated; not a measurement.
{"formula": "MnAl2Ge", "space_group": "Cmcm", "property": "magnetocrystalline anisotropy and orbital moments", "method": {"name": "r²SCAN with spin–orbit coupling, in the projected form, by second variation, summed by tetrahedra", "program": "dft", "known_error": "On 20 ferromagnetic metals in our tests, given their measured structures and orders, it had the measured easy direction for 16 and the anisotropy constant within a factor of two for 10, but another order can reverse its sign. r²SCAN has no unique form for spins that can tilt. On 60 random magnets with small cells, in the DFT code but with smearing, older PAW data and coarser k-meshes, the spin–orbit part in its multicollinear form, which we trust less, differed from the projected form's by a median of 21%, and had the other sign for 6. In the projected form, second variation came within 10% of self-consistent runs for 56 of the 58 of those that had both."}, "notes": ["The anisotropy is for 0 K, and includes the dipolar energy. We haven't tested the orbital moments against measurements.", "The remaining notes are on the crystal's structure and ground state.", "r²SCAN can give a metal moments that are too large, or that the real one lacks, and can choose the wrong order."], "structure": {"cell": {"a": 3.82, "b": 7.846, "c": 7.956}, "sites": [["Mn", "4c", 0, 0.1894, 0.25], ["Al", "8f", 0, 0.1591, 0.5745], ["Ge", "4c", 0, 0.4997, 0.25]], "relaxed_in": "r²SCAN", "starting_structure": "a calculated one from the Alexandria database"}, "values": {"anisotropy_constant_MJ_per_m3": 0.12, "anisotropy_energy_meV_per_magnetic_atom": 0.044, "easy_axis": "a", "hard_axis": "b", "direction_is_clear_of_the_k_point_error": true, "orbital_moments_μB": {"spins along a": {"Mn": 0.017}, "spins along c": {"Mn": 0.02}}}, "ground_state": {"method": "r²SCAN", "program": "dft", "energy_above_hull_meV_per_atom": 103, "magnetic_order": "antiferromagnetic"}, "notes_on_the_results": {"notes": ["In the calculated order, spins are parallel out to 3.82 Å, and opposed in all of the Mn–Mn pairs at 4.36 Å and in none at 4.51 Å. The real crystal's pattern can be another.", "Spin–orbit coupling is added to the collinear state by second variation. In r²SCAN the spin moments within atomic spheres are Mn ±1.91, Al ±0.04 μB.", "The easiest direction is a. Spins along c cost 0.044 meV per magnetic atom more, and along b, the hardest, 0.089. The barrier between the first two is K = 0.118 MJ/m³, to within about 0.003 from the k-points and how they are summed.", "In meV per magnetic atom, the energy along c less that along a is made of +0.0369 from spin–orbit coupling in second variation with smearing, +0.0005 from removing the smearing and +0.0063 from the dipolar fields between the atoms (without a sample's shape). Half the change in each element's spin–orbit energy is Mn +0.0614, Al −0.0016, Ge −0.0233. That splits what two elements cause together equally between them, and would add up to the first part if second order were exact.", "Orbital moments are means over a site's atoms, projected on orthogonalised (Löwdin) atomic orbitals, in second variation, and positive where parallel to the atom's spin.", "The dipolar part is summed over the spin density of the run without spin–orbit coupling. It leaves out each atom's field on itself, taking an atom to be all the points that lie nearest to it. With touching spheres as the atoms, it would be +0.0075 meV per magnetic atom, in place of +0.0063.", "In its projected form, r²SCAN sees the spin density only along the direction that is being tested, so a tilt of the spins away from that direction has no exchange field.", "The finest k-mesh has 2,000 points. The directions' energies are summed on it by tetrahedra, which have no smearing but converge more slowly with the k-mesh. The density, the spin and orbital moments and the elements' shares have a Gaussian smearing of 0.1 eV. The PAW data and the cutoff, of 528 eV, are the defaults of the DFT code."]}, "run_times": {"this_property": ["r²SCAN single point (16 atoms, 250 k-points, spin-polarised): 27 s on 8 vCPUs (Intel Xeon).", "NumPy and SciPy, dipolar sum over the spin density: 7 s on 8 vCPUs (Intel Xeon).", "r²SCAN single point with force-theorem magnetic anisotropy, continued from the converged state (16 atoms, 250 k-points, 2,000-point k-mesh for the non-self-consistent bands, spin-polarised): 10 min on 8 vCPUs (Intel Xeon).", "Together these used 86 vCPU-minutes."]}}